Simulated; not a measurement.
{"formula": "MgF2", "space_group": "P4_2/mnm", "property": "phonon-limited carrier mobility", "of": {"carriers": "holes"}, "method": {"name": "Iterated Boltzmann equation with all phonons and electron–phonon matrix elements in PBEsol at the structure given, dipoles and quadrupoles included, on bands that our own script fitted to HSE06's, without spin–orbit coupling", "program": "ABINIT 10.8.3, and our DFT code for HSE06's bands"}, "notes": ["The conductivity mass is the harmonic mean over three axes.", "Values without an axis are means over directions.", "The acoustic phonons' share is that of the resistivity's mean over directions, on the coarser mesh of wavevectors.", "The remaining notes are on the crystal's structure and ground state.", "The gap of a halide in r²SCAN is typically 25 to 35% too narrow, by our tests."], "caution": "Some of these results are doubtful; see the notes after them.", "structure": {"cell": {"a": 4.622, "c": 3.047}, "sites": [["Mg", "2a", 0, 0, 0], ["F", "4f", 0.3029, 0.3029, 0]], "relaxed_in": "r²SCAN", "starting_structure": "a measured one from the Crystallography Open Database"}, "values": {"drift_mobility_300K_cm2_per_V_s": 3.5, "drift_mobility_by_axis_300K_cm2_per_V_s": {"a": 3.5, "c": 3.6}, "weighted_mobility_300K_cm2_per_V_s": 19, "diffusion_coefficient_300K_cm2_per_s": 0.09, "momentum_relaxation_time_300K_fs": 6.5, "acoustic_branches_share_of_resistance_to_nearest_5_percent": 0, "conductivity_mass_300K_in_electron_masses": 3.3, "conductivity_mass_by_axis_300K_in_electron_masses": {"a": 3.1, "c": 3.6}, "density_of_states_mass_of_all_valleys_300K_in_electron_masses": 3.0, "effective_density_of_states_300K_1e19_per_cm3": 13, "modelled_seebeck_coefficient_at_1e18_per_cm3_300K_microvolt_per_K": 580, "modelled_highest_power_factor_300K_microwatt_per_cm_K2": 1.9, "electronic_permittivity": 1.9, "static_permittivity": 5.3, "highest_phonon_energy_meV": 77}, "measured": ["The measured static permittivity is 5.29, at 300 K, by the two-fluid substitution method, on a polycrystal (Fontanella et al., Journal of Applied Physics, 1974).", "The measured static permittivity is 4.83, along c, at 300 K, by the method of substitution, on a single crystal (Fontanella et al., Journal of Applied Physics, 1974).", "The measured static permittivity is 5.5, in the basal plane, at 300 K, by the method of substitution, on a single crystal (Fontanella et al., Journal of Applied Physics, 1974).", "A static permittivity can change greatly with temperature where a phonon is soft."], "ground_state": {"method": "r²SCAN", "program": "our DFT code", "energy_above_hull_meV_per_atom": 0, "magnetic_order": "none"}, "notes_on_the_results": {"notes": ["At their thermal speed the carriers would travel less than 0.5 nm between collisions, so transport in bands, which the calculation assumes, doesn't hold.", "The holes lie in one valley at Γ. The band's next maximum is 0.48 eV further from the gap, in one valley at A.", "The permittivities are PBEsol's, with its gap widened by 2.47 eV, as much as HSE06 widens it between PBEsol's edges. 1/ε∞ − 1/ε₀, together with the polar phonons' energy, sets how strongly those of long wavelength scatter. At shorter wavelengths the scattering keeps more of PBEsol's own screening.", "The Seebeck coefficient and the power factor are from a model with these carriers alone, in which the conductivity is a power of the energy, fitted to the Boltzmann equation's solution. The power factor is the highest within the doping that the model covers, at about 10²⁰ per cm³. The model leaves out scattering by dopants, screening by their carriers, and phonon drag. In our tests on 19 samples of seven crystals, within the doping that it covers, it gave 0.3 to 1.4 times the measured Seebeck coefficients, and typically 0.8 times. It gave 1.2 to 6 times four measured power factors. Whether a crystal with so wide a gap can be doped that far isn't calculated. With a third as many wavevectors the power factor is 14% higher.", "With PBEsol's own bands (conductivity mass 3.3 mₑ) and electronic permittivity (2.0), the mobility would be about the same. With a third as many wavevectors for the carriers, the mobility is 8% higher.", "The Fröhlich coupling constant is roughly 8, by the highest phonon alone, so the holes may be trapped as polarons and hop. Their mobility would then be far lower than this."], "on_the_method": {"known_error": "It leaves out defects, dopants, polarons and two-phonon scattering, and our tests, in which ten mobilities came out 0.7 to 3.2 times those measured, had no carriers as slow as these."}}, "run_times": {"this_property": ["ABINIT, PBEsol search for band valleys with its ground state (6 atoms): 92 s on 32 vCPUs (AMD EPYC).", "ABINIT, PBEsol DFPT electron–phonon coupling with its ground state and iterative Boltzmann mobilities (6 atoms, 80-point q-mesh, k-meshes up to 20×20×28 near the band edge): 23 min on 60 vCPUs (Intel Xeon)."]}}